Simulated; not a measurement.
{"formula": "KAsO2", "space_group": "Pbcm", "property": "Seebeck coefficient against doping and temperature", "of": {"carriers": "electrons"}, "method": {"name": "Boltzmann equation at a constant relaxation time, on r²SCAN's bands with spin–orbit coupling", "program": "The DFT code and BoltzTraP2 26.3.1", "known_error": "In our only tests with gaps over 1 eV in r²SCAN, on three oxides and TiCoSb, whose gaps reach 2.2 eV, it fell short of all 14 measured coefficients, typically by a third."}, "notes": ["BoltzTraP2 interpolated the bands from 205 k-points that symmetry leaves distinct, and misses further points near the edges by about 2 meV.", "Each mass is that of one parabolic band with as many electrons and the same conductivity or Seebeck coefficient.", "The values without an axis are for grains of all orientations side by side.", "While one sign of carrier conducts, the coefficient depends on how the relaxation time changes with energy, and not on its length. The second set of values has scattering in proportion to the density of states, which in doped crystals missed measurements by more, nearly always falling short, and sometimes had the wrong sign.", "Doping only moves the Fermi level in the static crystal's bands, which is crude at 10²¹ per cm³. Phonon drag and polarons are left out, and whether the crystal can be so doped or so heated isn't calculated.", "The remaining notes are on the crystal's structure and ground state.", "The gap in r²SCAN is typically 20 to 30% too narrow, by our tests."], "caution": "Some of these results are doubtful; see the notes after them.", "structure": {"cell": {"a": 7.189, "b": 7.434, "c": 5.393}, "sites": [["K", "4d", 0.1351, 0.0947, 0.25], ["As", "4d", 0.3535, 0.6245, 0.25], ["O", "4c", 0.765, 0.25, 0], ["O", "4d", 0.2133, 0.4423, 0.25]], "relaxed_in": "r²SCAN", "starting_structure": "a measured one from the Crystallography Open Database"}, "values": {"net_doping_per_cm3": [1e+18, 1e+19, 1e+20, 1e+21], "seebeck_coefficient_microvolt_per_K": {"300 K": [-699, -502, -308, -137], "600 K": [-792, -594, -396, -205], "900 K": [-832, -634, -436, -240]}, "seebeck_coefficient_with_scattering_by_density_of_states_microvolt_per_K": {"300 K": [-591, -394, -210, -78], "600 K": [-730, -532, -337, -168], "900 K": [-810, -612, -415, -233]}, "seebeck_coefficient_by_axis_microvolt_per_K": {"a": {"300 K": [-654, -456, -262, -87], "600 K": [-726, -528, -330, -134], "900 K": [-758, -560, -361, -161]}, "b": {"300 K": [-699, -501, -309, -143], "600 K": [-793, -595, -398, -205], "900 K": [-830, -632, -433, -236]}, "c": {"300 K": [-721, -523, -328, -147], "600 K": [-808, -610, -412, -219], "900 K": [-847, -648, -450, -253]}}, "conductivity_over_relaxation_time_1e18_per_ohm_m_s": {"300 K": [0.012, 0.12, 1.2, 11], "600 K": [0.0097, 0.097, 0.97, 9.1], "900 K": [0.0085, 0.085, 0.84, 8.1]}, "conductivity_over_relaxation_time_by_axis_1e18_per_ohm_m_s": {"a": {"300 K": [0.0074, 0.074, 0.7, 4.8], "600 K": [0.0039, 0.039, 0.38, 3.0], "900 K": [0.0024, 0.024, 0.24, 2.0]}, "b": {"300 K": [0.012, 0.12, 1.2, 11], "600 K": [0.01, 0.1, 1.0, 9.7], "900 K": [0.0089, 0.089, 0.88, 8.5]}, "c": {"300 K": [0.016, 0.16, 1.6, 17], "600 K": [0.015, 0.15, 1.5, 15], "900 K": [0.014, 0.14, 1.4, 14]}}, "fermi_level_above_the_conduction_band_bottom_eV": {"300 K": [-0.13, -0.07, -0.01, 0.07], "600 K": [-0.34, -0.22, -0.1, 0.03], "900 K": [-0.57, -0.39, -0.21, -0.02]}, "conductivity_mass_in_electron_masses": {"300 K": [2.4, 2.4, 2.4, 2.6], "600 K": [2.9, 2.9, 2.9, 3.1], "900 K": [3.3, 3.3, 3.3, 3.5]}, "seebeck_mass_in_electron_masses": {"300 K": [4.9, 4.9, 5.1, 5.4], "600 K": [5.1, 5.1, 5.1, 5.0], "900 K": [4.6, 4.6, 4.6, 4.5]}, "highest_power_factor_over_relaxation_time_1e10_W_per_m_K2_s": {"300 K": 20, "600 K": 38, "900 K": 47}, "doping_at_that_power_factor_per_cm3": {"300 K": 9e+20, "600 K": 1e+21, "900 K": 1e+21}, "seebeck_coefficient_at_that_power_factor_microvolt_per_K": {"300 K": -147, "600 K": -205, "900 K": -240}, "gap_of_these_bands_eV": 4.25}, "ground_state": {"method": "r²SCAN", "program": "dft", "energy_above_hull_meV_per_atom": 0, "magnetic_order": "none"}, "notes_on_the_results": {"notes": ["The bands have a gap of 4.25 eV, against a gap of 4.25 eV without spin–orbit coupling.", "Within 0.3 eV of their bottom, the conduction bands have minima at the zone-boundary point k = (0.5, 0, 0) (one valley), at a point near k = (0, 0, 0.42) (2 valleys, 0.02 eV higher) and at a point near k = (0.5, 0.5, 0.22) (2 valleys, 0.18 eV higher). Here k is in the reciprocal axes of the conventional cell. Valleys with a barrier of under 15 meV between them count as one.", "The highest power factor is sought among the dopings of 10¹⁷ to 10²¹ per cm³ that give the coefficient the carriers' own sign, and leave the Fermi level within 0.5 eV of the gap. At 600 and 900 K it is still rising at one of those limits."]}, "run_times": {"this_property": ["r²SCAN+SOC single point with band energies, 3 runs (16 atoms, 54 k-points): from 18 s (bands at 36 k-points) to 1.7 min (bands at 179 k-points) on 16 vCPUs (AMD EPYC), summing to 2.3 min.", "BoltzTraP2, band interpolation and Boltzmann transport (16 atoms, 13 bands, 205 irreducible k-points): 5 s on 4 vCPUs (Intel Xeon).", "BoltzTraP2, band interpolation and search for valleys (16 atoms, 13 bands, 205 irreducible k-points): 3 s on 4 vCPUs (AMD EPYC).", "Together these used 37 vCPU-minutes."]}}